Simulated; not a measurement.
{"defect": "N in place of O", "place": "9.2 Å from the electrode's outer plane at interface 2 and 1.6 Å from the boundary between the oxides, in the amorphous SiO₂", "stack": "amorphous HfO₂ and amorphous SiO₂ between TiN(001) electrodes with 1.7 more O per nm²", "series": ["N in place of O, in a stack of amorphous HfO₂ and amorphous SiO₂ between TiN(001) electrodes with 1.7 more O per nm², by its depth", "Impurities in place of O beside the boundary between the oxides, in the film of interface 2, in a stack of amorphous HfO₂ and amorphous SiO₂ between TiN(001) electrodes with 1.7 more O per nm², by the element"], "model": "The clean cell has 311 atoms and an area of 116 Å², with sides of 10.8 and 10.8 Å. It repeats the electrode and the oxide with no vacuum, so it's a shorted capacitor with two interfaces, whose outer planes of metal are 23.0 Å apart. The amorphous HfO₂ lies at interface 1 and reaches 12.2 Å from it, and the amorphous SiO₂ at interface 2. The electrode is 5 atomic planes of rock-salt TiN(001). It has r²SCAN's lattice. The oxide has 2 O atoms beyond its formula for each interface. So thin a glass lies partly in layers along the electrodes. The clean stack has fields of its own, which a charged defect feels: its bands fall towards the boundary between the oxides from both sides, by about 1.2 eV through the SiO₂. The learned potential PET-MAD melted the oxide and cooled it over 19 ps to its bulk's density, with springs that kept the electrode whole, the silica fully bonded and the layers from mixing. r²SCAN took the lowest of 3 such stacks, tried 56 local disturbances on it (none of the last round lowered it by over 0.06 eV), and relaxed its atoms and period. It is one model, and a real interface has many structures. A barrier comes from a straight line through the oxide's inner potentials, extended towards the metal, though in a glass they can bend. ", "method": "Plane-wave PAW DFT, with waves that fade out about a cutoff of 510 eV and end at 561, a shifted 2×2×1 k-mesh and 0.2 eV of Gaussian smearing, extrapolated to none. The meta-GGA r²SCAN and the screened hybrid HSE06 each relaxed all the atoms, and the meta-GGA LAK is a single point on r²SCAN's structures. Each functional's last run had a search for lower electronic states, and a free spin unless a note says otherwise. A hybrid gives the oxide the widest gap of these, and is the least suited to the metal. The learned potential PET-MAD relaxed 15 starts at this site. r²SCAN relaxed 2 of the resulting forms, and then the lowest with its ions moved as for a higher and a lower charge. HSE06 began from r²SCAN's lowest, from any near rival of another charge, and with those moves if a level lay near the Fermi level. Before r²SCAN's lowest form was chosen, another learned potential relaxed 64 distortions of the best so far, which gave no new form to try. The lattice is the clean stack's. Every formation energy includes r²SCAN's step to a 4×4×1 mesh, which is +0.00 eV. The oxide's band edges are its bulk's in the same functional, lined up by the potential at its inner atoms. A glass's lie in the tails of its bands. The cell is neutral, so any charge on the defect comes from the electrodes, whose Fermi level sets it. Every value is for this cell's 8.6 × 10¹³ defects per cm², with no correction to a lone defect. Inside the oxide that density favours smaller charges, lowers a positive defect's levels and raises a negative one's. No value has vibrations or temperature.", "known_errors": "Against 10 measured barriers for electrons, in stacks with stoichiometric interfaces, HSE06 was 1.34 eV off on average (42% of their size), mostly too low. That failed our check, as it did no better between like cases than predicting no change. Against 8 measured barriers for electrons, in stacks with oxidised interfaces, HSE06 was 0.80 eV off on average (25% of their size), mostly too low. That failed our check, as it did no better between like cases than predicting no change. A defect's shift of the barrier had the measured sign in 9 of 9 cases in HSE06, as a median over sites, though 7 of those medians were under 0.1 eV. No formation energy or size of a shift was checked. Where this model's barriers differ from a real gate's, a defect inside the oxide can take another charge there, and its energy differs by about its charge times that. In r²SCAN, doubling the cell's area (at one k-point) lowered the formation energies of charged defects inside the oxide by 0.07 to 0.21 eV in HfO₂ (four cases, averaging 3.5% of their mean size) and by 0.4 to 0.5 eV in SiO₂ (three, 23%). It moved two in amorphous Al₂O₃ by −0.1 and +0.7 eV, the second of which had rebuilt the small cell's glass, and two at an interface by up to 0.06 eV. A harder search, from other random starts, agreed within 0.02 eV in 22 of 23 sampled cases, and lowered one O vacancy in a glass by 1.4 eV (23%). Both used only PET-MAD. Further starts from another learned potential lowered 5 of 50 cases by over 0.1 eV, by a median of 0.4 eV (19%) and up to 4.8, and the method says whether this case had those. No search annealed, so a lower form can still be missed, above all in a glass.", "notes": ["In HSE06 and r²SCAN the bonding also changed over 5 Å from the defect (5 bonds), which is particular to this model, and the bands' shifts include that dipole.", "By a continuum model that is good to about a factor of two, with a charge of −1 its periodic copies raise the formation energy by roughly 0.1 eV, against a lone defect's between the same electrodes."], "conventions": "A formation energy exchanges atoms with N₂ molecules and O₂ molecules. Edges and peaks count from the Fermi level, and the near atoms' places from the defect, with z rising through the oxide from interface 1 to 2. The barrier runs from the Fermi level to the oxide's conduction edge, and HSE06's is for its own relaxed stack. The bands' shift fades towards a far electrode because the two are shorted. A peak is one in the density of Kohn–Sham states on the oxide's atoms near the defect, between −5 and +2.8 eV, and isn't a charge transition level. An orbital of both spins that lay wholly on those atoms would count as two states. The defect's charge state counts from the clean site, and is inferred from the count of electrons, the spin and the electrode's gain of Bader electrons, where those agree. Other charge states are given if they were found within 0.7 eV in r²SCAN, or 0.35 in HSE06. The electrode's gain is a tenth to four fifths of the charge, since the oxide's polarisation offsets part of it, and its outer layer can take part.", "the_site_in_the_clean_stack_in_r²SCAN": [{"atom": "O297", "bonds_angstrom": ["Si 1.63", "Si 1.64"], "bader_charge": -1.68}], "formation_energy_eV": {"HSE06": 2.06, "LAK": 2.07, "r²SCAN": 2.16}, "inferred_charge_state": {"HSE06": "−1", "LAK": "−1", "r²SCAN": "−1"}, "electron_barrier_of_the_clean_interface_eV": {"HSE06": 2.99, "LAK": 2.54, "r²SCAN": 2.8}, "agreement_of_the_functionals": {"formation_energy": "the same sign in all, with a spread of 0.10 eV, or 5% of its mean size"}, "relaxed_structure": {"HSE06": {"bonds_angstrom": {"N312": {"Si259": 1.68, "Si252": 1.7, "Hf148": 2.24}}, "new_bonds_between_host_atoms_angstrom": {"Hf136–O194": 2.3, "O154–Hf227": 2.26}, "broken_bonds_angstrom": {"O141–Hf227": 3.18, "Hf143–O210": 3.0, "Hf148–O247": 3.21, "O203–Hf227": 3.33}, "largest_move_of_a_host_atom_angstrom": {"within 5 Å": 0.83, "beyond": 0.61}, "near_atoms_angstrom": {"N312": [0.0, 0.0, 0.0], "Si259": [-1.04, -1.32, -0.15], "Si252": [-0.3, 0.93, 1.39], "Hf148": [0.57, -0.15, -2.16], "O138": [-0.51, -1.99, -1.52], "O246": [-1.91, 0.79, 1.76], "O301": [0.01, 2.5, 1.13], "O264": [-1.04, -2.32, 1.09], "O188": [-1.41, 0.88, -2.22], "O262": [0.48, 0.47, 2.72], "O234": [-2.59, -0.86, -0.64], "Si275": [-2.75, 0.6, -1.38], "O169": [2.5, -0.86, -2.14], "O150": [0.96, 1.57, -2.94], "O241": [2.83, -2.05, 0.15], "O237": [-2.97, 1.84, -0.38], "Si295": [-3.2, 1.62, 1.24]}}, "r²SCAN": {"bonds_angstrom": {"N312": {"Si259": 1.69, "Si252": 1.7, "Hf148": 2.23}}, "new_bonds_between_host_atoms_angstrom": {"O154–Hf227": 2.27, "Hf229–O247": 2.21}, "broken_bonds_angstrom": {"O141–Hf227": 3.15, "Hf143–O210": 2.99, "Hf148–O247": 3.19, "O203–Hf227": 3.33}, "largest_move_of_a_host_atom_angstrom": {"within 5 Å": 0.86, "beyond": 0.57}}}, "electrons": {"HSE06": {"oxide_edges_nearest_the_defect_in_the_clean_stack_eV": {"valence": -5.43, "conduction": 2.04}, "those_edges_as_the_layer_of_defects_shifts_them_eV": {"valence": -5.03, "conduction": 2.44}, "peaks_that_it_adds_in_that_gap": [{"eV": -3.75, "state": "filled", "states_on_the_near_atoms": 1.5, "mostly_on": ["N312"]}], "bader_electrons_gained_by_the_electrode": -0.45, "bader_charges": {"N312": -2.25, "Si259": 3.28, "Si252": 3.3, "Hf148": 2.72}, "their_changes_from_the_clean_stack": {"Si259": -0.04, "Si252": -0.04, "Hf148": -0.03}, "spin_on_the_near_atoms_muB": 0.0, "shift_of_the_oxide's_bands_eV_by_distance_from_that_interface": {"4 Å": 0.2, "8 Å": 0.37, "13 Å": 0.33, "16 Å": 0.36, "19 Å": 0.29}}, "LAK": {"oxide_edges_nearest_the_defect_in_the_clean_stack_eV": {"valence": -4.69, "conduction": 1.53}, "those_edges_as_the_layer_of_defects_shifts_them_eV": {"valence": -4.25, "conduction": 1.97}, "peaks_that_it_adds_in_that_gap": [{"eV": -3.72, "state": "filled", "states_on_the_near_atoms": 0.4, "mostly_on": ["O150", "N312", "O262"]}, {"eV": -3.13, "state": "filled", "states_on_the_near_atoms": 1.6, "mostly_on": ["N312"]}], "bader_electrons_gained_by_the_electrode": -0.45, "bader_charges": {"N312": -2.3, "Si259": 3.33, "Si252": 3.35, "Hf148": 2.72}, "their_changes_from_the_clean_stack": {"Si259": -0.04, "Si252": -0.03, "Hf148": -0.02}, "spin_on_the_near_atoms_muB": 0.0, "shift_of_the_oxide's_bands_eV_by_distance_from_that_interface": {"4 Å": 0.21, "8 Å": 0.43, "13 Å": 0.39, "16 Å": 0.4, "19 Å": 0.3}}, "r²SCAN": {"oxide_edges_nearest_the_defect_in_the_clean_stack_eV": {"valence": -4.55, "conduction": 1.81}, "those_edges_as_the_layer_of_defects_shifts_them_eV": {"valence": -4.12, "conduction": 2.24}, "peaks_that_it_adds_in_that_gap": [{"eV": -3.56, "state": "filled", "states_on_the_near_atoms": 0.4, "mostly_on": ["O150", "N312", "O262"]}, {"eV": -3.0, "state": "filled", "states_on_the_near_atoms": 1.5, "mostly_on": ["N312"]}], "bader_electrons_gained_by_the_electrode": -0.43, "bader_charges": {"N312": -2.26, "Si259": 3.3, "Si252": 3.32, "Hf148": 2.67}, "their_changes_from_the_clean_stack": {"Si259": -0.04, "Si252": -0.03, "Hf148": -0.03}, "spin_on_the_near_atoms_muB": 0.0, "shift_of_the_oxide's_bands_eV_by_distance_from_that_interface": {"4 Å": 0.2, "8 Å": 0.42, "13 Å": 0.38, "16 Å": 0.39, "19 Å": 0.29}}}, "run_times": ["search of the defect's forms with the learned potential PET-MAD (311 atoms): 245 s on 16 vCPUs (Intel Xeon).", "relaxation with r²SCAN, 2 runs (311 atoms): 142 to 1,269 s each on 16 vCPUs (AMD EPYC, Intel Xeon).", "single point with r²SCAN, 4 runs (311 atoms): 374 to 1,508 s each on 32 vCPUs (AMD EPYC, Intel Xeon).", "relaxation with r²SCAN, 4 runs (311 atoms): 833 to 1,971 s each on 32 vCPUs (AMD EPYC 9755, Intel Xeon).", "relaxations with a learned potential, and not DFT (311 atoms): 14 s on one shared H100.", "single point with HSE06, 2 runs (311 atoms): 311 to 339 s each on one H100.", "relaxation with HSE06, 3 runs (311 atoms): 38 to 79 s each on one H100.", "single point with HSE06 (311 atoms): 262 s on one H200.", "single point with LAK, 2 runs (311 atoms): 738 to 3,174 s each on 32 vCPUs (AMD EPYC, Intel Xeon)."]}